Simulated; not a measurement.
{"material": "Zr on AlGaSb₂(110)", "family": "semiconductors under one contact", "design": {"semiconductor": "AlGaSb2", "face": "(110)", "contact": "Zr"}, "name": "Zr on AlGaSb₂(110)", "semiconductor": "AlGaSb2", "semiconductor_face": "(110)", "contact": "Zr", "contact_structure": "hcp", "contact_space_group": "P6_3/mmc", "spin": "none, so any magnetic order is left out", "terminating_element": null, "segregated_element": null, "method": "Periodic cells of alternating semiconductor and contact, each with two interfaces and its own orientation of the contact, which takes the strain. The learned potential PET-MAD chose each cell's endings and arrangement. Our DFT code then relaxed all but the semiconductor's middle in r²SCAN (PAW, 480 eV). A barrier joins r²SCAN's Fermi level to the bulk's HSE06 band edges through the electrostatic potential in that middle, with spin–orbit coupling in the valence edge. It and the interface energy are means of the cell's two interfaces. The interface energy is against the bulk semiconductor and the strained contact, whose strain energy is the learned potential's, at the chemical potentials given, which are in the middle of any range that is left free, and against the pure element for any added atoms. That with no reservoir has each cell at the potentials that favour it least, of those that the two crystals allow with the difference between the two mixed elements held as given. A relaxation has settled once its forces are under 0.12 eV/Å and the next step promises under 0.03 eV, or once they are under 0.35 eV/Å and two steps have gained under 0.03 eV.", "check_against_measurements": {"summary": "The calculated electron barriers were compared with 84 published values, for cleanly laid metals and a few silicides on 16 semiconductors, and their difference between two semiconductors under one contact was 0.42 eV off (root mean square), or 0.38 eV without two partly finished cases. Diamond, SiC, GaN and ZnO were then set aside, as their barriers had been 0.6 to 1.2 eV off in separate checks of changing the contact, and on the other eleven it was 0.30 eV off, against 0.58 eV for predicting none, with barriers that were 0.16 eV too low on average, and nearly 0.4 eV on ZnS, ZnTe and CdTe. The difference between two contacts on one III–V crystal was worse than predicting none, and so was that between two nitrides or other such compounds on Si or Ge. On Ge, counting a later comparison, six of the seven contacts that were calculated under 0.35 eV measure 0.49 to 0.60. The ordered alloys, InAs, GaSb, AlSb, AlP, BP, BAs, BeTe, CdSe, the polar faces of CdS, compound contacts on any of these but Si and Ge, hole barriers, interface energies and the effect of changing the face are unchecked.", "properties": {"electron barrier": {"bar": "missed, with an error in a change of 0.42 eV, against a bar of 0.40 and 1.50 for predicting no change, once two partly finished cases are counted", "least_change_taken_as_resolved": "0.45 eV"}}, "failed": {"a barrier's change between two contacts on one III–V crystal": "an error in a change of 0.22 eV, against a bar of 0.40 and 0.17 for predicting no change", "a barrier's change between two nitrides or other such compounds on Si or Ge": "an error in a change of 0.36 eV, against a bar of 0.40 and 0.26 for predicting no change"}}, "notes": ["every interface is clean and at 0 K; the search lets the outer 3 to 4 Å of each crystal mix, which for a reactive metal can take up most or all of the contact, as that may be only 11 Å thick", "the search is short and can miss the lowest arrangement, and the barriers have no image lowering or band bending", "the k-mesh is shifted to leave out the zone's centre, so states at a band's very edge aren't sampled; a negative barrier means that the Fermi level lies in the band, and its size is rough", "VASP supplied the band edges' small steps from the k-mesh to the true extrema, and the spin–orbit shift", "the two mixed elements' chemical potentials differ as the energies of formation of AlSb and GaSb do, or as nearly as the contact allows", "AlGaSb₂ is an ordered crystal, which stands for the alloy with equal parts", "a parent compound's calculated gap is 0.2 to 0.4 eV too narrow, so this crystal's is probably narrower than the real alloy's"], "caution": "Some of these results are doubtful; see the notes after them.", "electron_barrier_eV": 0.46, "hole_barrier_eV": 0.38, "hse06_band_gap_eV": 0.85, "interface_energy_J_per_m2": -0.53, "interface_energy_with_no_reservoir_J_per_m2": -0.53, "values_are": "means over the cells", "cells_without_a_result": 0, "barrier_standard_error_eV": 0.08, "barrier_standard_error_is": "from the 0.14 eV by which such a contact's cells usually scatter", "chemical_potentials_against_the_elements_eV": {"Al": -0.3, "Ga": -0.23, "Sb": -0.23, "Zr": 0.0}, "cells": [{"contact_face": "(10-11)", "contact_strains_percent": [-0.9, -5.2], "area_angstrom2": 107.2, "formula": "Al25Ga27Sb52Zr75", "electron_barrier_eV": 0.36, "hole_barrier_eV": 0.49, "interface_energy_J_per_m2": -0.63, "rough_electron_barriers_at_the_semiconductors_upper_and_lower_faces_from_the_field_in_its_middle_eV": [0.46, 0.27], "k_mesh": [4, 2, 1], "largest_force_eV_per_angstrom": 0.078, "relaxation_settled": true, "thickest_mixed_layer_angstrom": 4.4, "contact_atoms": 75, "contact_atoms_over_3.6_angstrom_from_the_semiconductors": 31, "structure_from_the_learned_potential": {"lattice_angstrom": [[4.358, 6.152, 0.0], [-13.075, 6.152, 0.0], [1.035, -4.323, 42.778]], "species": ["Zr", "Zr", "Zr", "Zr", "Zr", "Zr", "Zr", "Zr", "Zr", "Zr", "Zr", "Zr", "Ga", "Sb", "Zr", "Zr", "Zr", "Zr", "Zr", "Zr", "Zr", "Zr", "Zr", "Ga", "Zr", "Ga", "Ga", "Sb", "Zr", "Sb", "Al", "Zr", "Sb", "Zr", "Al", "Sb", "Al", "Sb", "Sb", "Sb", "Al", "Al", "Sb", "Ga", "Sb", "Sb", "Ga", "Sb", "Ga", "Ga", "Sb", "Al", "Sb", "Al", "Sb", "Al", "Sb", "Al", "Ga", "Sb", "Ga", "Sb", "Ga", "Sb", "Ga", "Sb", "Sb", "Al", "Sb", "Al", "Sb", "Al", "Sb", "Al", "Ga", "Sb", "Ga", "Sb", "Ga", "Sb", "Ga", "Sb", "Sb", "Al", "Sb", "Al", "Sb", "Al", "Sb", "Al", "Ga", "Sb", "Ga", "Sb", "Ga", "Sb", "Ga", "Sb", "Sb", "Al", "Al", "Al", "Sb", "Sb", "Al", "Sb", "Ga", "Sb", "Sb", "Ga", "Sb", "Sb", "Ga", "Ga", "Al", "Sb", "Al", "Sb", "Zr", "Zr", "Zr", "Sb", "Zr", "Sb", "Zr", "Sb", "Sb", "Ga", "Sb", "Al", "Al", "Zr", "Zr", "Zr", "Zr", "Zr", "Zr", "Zr", "Zr", "Ga", "Sb", "Zr", "Ga", "Zr", "Zr", "Zr", "Zr", "Zr", "Zr", "Zr", "Zr", "Zr", "Zr", "Zr", "Zr", "Zr", "Zr", "Zr", "Zr", "Zr", "Zr", "Zr", "Zr", "Zr", "Zr", "Zr", "Zr", "Zr", "Zr", "Zr", "Zr", "Zr", "Zr", "Zr", "Zr", "Zr", "Zr", "Zr", "Zr"], "cartesian_positions_angstrom": [[-5.986, 5.026, -17.363], [-0.725, 8.26, -17.258], [-7.923, 10.994, -17.155], [0.636, 1.967, -16.773], [-6.531, 8.117, -16.919], [-0.355, 5.251, -16.881], [-2.097, 1.113, -16.99], [-8.897, 4.412, -16.902], [-3.518, 7.596, -16.834], [-9.469, 7.73, -16.743], [-3.147, 4.269, -16.585], [2.276, 4.349, -15.858], [-4.956, 6.103, -14.991], [-10.67, 5.707, -14.856], [0.786, 7.45, -14.653], [-0.81, 3.389, -14.469], [-0.433, 0.194, -14.295], [-8.091, 9.416, -14.409], [-6.187, 3.468, -14.472], [-7.786, 6.341, -14.349], [-2.044, 6.413, -14.246], [-4.939, 8.925, -14.198], [-11.104, 8.399, -13.572], [-3.475, 4.071, -13.703], [0.874, 5.27, -12.653], [-9.525, 10.485, -12.363], [-7.862, 4.506, -12.349], [-1.782, 1.572, -12.138], [-5.087, 5.785, -12.259], [-6.683, 8.183, -11.957], [-9.208, 7.434, -11.855], [-6.543, 11.229, -12.006], [-3.052, 7.865, -11.97], [-4.617, 2.339, -11.88], [-10.82, 9.264, -10.329], [-0.023, 4.736, -9.939], [-2.06, 3.01, -9.818], [-4.334, 4.504, -9.775], [-8.636, 10.927, -9.755], [-8.796, 4.833, -9.76], [-2.343, 9.281, -9.728], [-6.563, 9.343, -9.535], [-10.915, 7.897, -7.799], [0.025, 6.113, -7.653], [-2.177, 1.53, -7.622], [-2.184, 7.652, -7.631], [-4.323, 6.104, -7.592], [-6.503, 7.615, -7.57], [0.062, 0.126, -7.553], [-8.815, 6.303, -7.525], [-8.716, 4.62, -5.448], [-6.537, 9.228, -5.448], [-4.358, 4.62, -5.448], [-6.537, 3.076, -5.448], [-8.716, 10.772, -5.448], [2.179, 3.076, -5.448], [0.0, 4.62, -5.448], [-2.179, 3.076, -5.448], [-8.716, 6.152, -3.269], [-6.537, 7.684, -3.269], [-4.358, 6.152, -3.269], [-2.179, 7.684, -3.269], [4.358, 6.152, -3.269], [-10.896, 7.684, -3.269], [0.0, 6.152, -3.269], [-2.179, 1.532, -3.269], [-8.716, 4.62, -1.09], [-6.537, 9.228, -1.09], [-4.358, 4.62, -1.09], [-6.537, 3.076, -1.09], [-8.716, 10.772, -1.09], [2.179, 3.076, -1.09], [0.0, 4.62, -1.09], [-2.179, 3.076, -1.09], [-8.716, 6.152, 1.09], [-6.537, 7.684, 1.09], [-4.358, 6.152, 1.09], [-2.179, 7.684, 1.09], [4.358, 6.152, 1.09], [-10.896, 7.684, 1.09], [0.0, 6.152, 1.09], [-2.179, 1.532, 1.09], [-8.716, 4.62, 3.269], [-6.537, 9.228, 3.269], [-4.358, 4.62, 3.269], [-6.537, 3.076, 3.269], [-8.716, 10.772, 3.269], [2.179, 3.076, 3.269], [0.0, 4.62, 3.269], [-2.179, 3.076, 3.269], [-8.716, 6.152, 5.448], [-6.537, 7.684, 5.448], [-4.358, 6.152, 5.448], [-2.179, 7.684, 5.448], [4.358, 6.152, 5.448], [-10.896, 7.684, 5.448], [0.0, 6.152, 5.448], [-2.179, 1.532, 5.448], [-8.699, 4.538, 7.538], [-6.629, 9.287, 7.561], [-10.842, 9.241, 7.587], [-6.417, 3.098, 7.59], [-0.001, 4.536, 7.625], [-8.749, 10.859, 7.644], [-2.198, 2.997, 7.738], [-4.318, 4.719, 7.811], [-8.662, 6.304, 9.465], [-2.176, 7.634, 9.723], [-10.945, 7.723, 9.8], [-0.058, 5.942, 9.856], [-6.668, 8.002, 9.882], [-2.031, 1.262, 10.008], [-8.476, 11.848, 10.172], [-4.656, 6.2, 10.292], [-5.932, 3.856, 10.86], [-2.534, 3.976, 10.98], [-10.113, 9.895, 11.266], [-8.772, 4.239, 11.338], [0.109, 7.827, 12.047], [-7.287, 10.059, 12.094], [-8.864, 7.2, 12.21], [0.516, 4.718, 12.326], [-4.383, 4.901, 12.981], [-11.622, 6.744, 13.126], [2.881, 6.319, 13.171], [-6.074, 7.297, 13.233], [-2.357, 7.008, 13.22], [-6.938, 3.602, 13.346], [-9.445, 9.571, 13.938], [-9.552, 4.68, 13.996], [-2.355, 3.076, 13.972], [-0.679, 5.45, 15.024], [0.135, 2.198, 15.169], [-5.24, 2.561, 15.335], [-4.035, 7.865, 15.445], [-6.809, 5.429, 15.44], [-7.15, 8.628, 15.553], [-7.934, 11.515, 15.675], [-9.883, 7.198, 15.679], [-3.631, 4.898, 15.803], [1.688, 7.132, 15.932], [2.176, 4.232, 16.168], [-5.03, 10.55, 16.413], [-1.575, 3.462, 17.38], [-2.221, 6.546, 17.814], [-2.84, 9.522, 17.959], [3.531, 6.441, 18.185], [-8.79, 9.375, 18.154], [-8.035, 6.382, 18.115], [1.35, 2.263, 18.256], [-5.748, 8.612, 18.365], [-5.068, 5.596, 18.15], [0.549, 5.513, 18.342], [-4.255, 2.495, 18.274], [-10.959, 5.468, 18.523], [-3.801, 7.597, 20.607], [-8.95, 4.495, 20.697], [-9.69, 7.522, 20.642], [2.671, 4.477, 20.521], [-2.365, 1.496, 20.55], [-3.002, 4.588, 20.332], [-6.648, 6.77, 20.827], [-7.448, 9.795, 20.979], [-12.534, 6.656, 21.069], [-0.178, 3.588, 20.776], [-0.88, 6.822, 20.81], [-5.903, 3.737, 20.779], [-5.486, 8.742, 23.313], [-10.411, 5.758, 23.673], [-11.274, 8.767, 23.06], [1.134, 5.71, 23.001], [-3.983, 2.689, 23.1], [-4.762, 5.705, 23.116], [-8.315, 7.952, 23.324], [-9.015, 11.021, 23.546], [-1.115, 1.799, 23.494], [-1.807, 4.872, 23.245], [-2.516, 8.015, 23.398], [-7.571, 4.802, 23.326]]}, "structure_relaxed_in_r2scan": {"lattice_angstrom": [[4.358, 6.152, 0.0], [-13.075, 6.152, 0.0], [1.061, -4.328, 42.731]], "species": ["Zr", "Zr", "Zr", "Zr", "Zr", "Zr", "Zr", "Zr", "Zr", "Zr", "Zr", "Zr", "Ga", "Sb", "Zr", "Zr", "Zr", "Zr", "Zr", "Zr", "Zr", "Zr", "Zr", "Ga", "Zr", "Ga", "Ga", "Sb", "Zr", "Sb", "Al", "Zr", "Sb", "Zr", "Al", "Sb", "Al", "Sb", "Sb", "Sb", "Al", "Al", "Sb", "Ga", "Sb", "Sb", "Ga", "Sb", "Ga", "Ga", "Sb", "Al", "Sb", "Al", "Sb", "Al", "Sb", "Al", "Ga", "Sb", "Ga", "Sb", "Ga", "Sb", "Ga", "Sb", "Sb", "Al", "Sb", "Al", "Sb", "Al", "Sb", "Al", "Ga", "Sb", "Ga", "Sb", "Ga", "Sb", "Ga", "Sb", "Sb", "Al", "Sb", "Al", "Sb", "Al", "Sb", "Al", "Ga", "Sb", "Ga", "Sb", "Ga", "Sb", "Ga", "Sb", "Sb", "Al", "Al", "Al", "Sb", "Sb", "Al", "Sb", "Ga", "Sb", "Sb", "Ga", "Sb", "Sb", "Ga", "Ga", "Al", "Sb", "Al", "Sb", "Zr", "Zr", "Zr", "Sb", "Zr", "Sb", "Zr", "Sb", "Sb", "Ga", "Sb", "Al", "Al", "Zr", "Zr", "Zr", "Zr", "Zr", "Zr", "Zr", "Zr", "Ga", "Sb", "Zr", "Ga", "Zr", "Zr", "Zr", "Zr", "Zr", "Zr", "Zr", "Zr", "Zr", "Zr", "Zr", "Zr", "Zr", "Zr", "Zr", "Zr", "Zr", "Zr", "Zr", "Zr", "Zr", "Zr", "Zr", "Zr", "Zr", "Zr", "Zr", "Zr", "Zr", "Zr", "Zr", "Zr", "Zr", "Zr", "Zr", "Zr"], "cartesian_positions_angstrom": [[-5.953, 5.05, -17.378], [-0.758, 8.294, -17.235], [-7.883, 10.949, -17.14], [0.615, 2.001, -16.825], [-6.574, 8.088, -16.948], [-0.327, 5.282, -16.926], [-2.144, 1.17, -17.007], [-8.879, 4.432, -16.948], [-3.565, 7.573, -16.873], [-9.51, 7.812, -16.672], [-3.105, 4.292, -16.588], [2.289, 4.406, -15.949], [-4.942, 6.106, -14.982], [-10.666, 5.713, -14.837], [0.792, 7.455, -14.639], [-0.804, 3.417, -14.484], [-0.456, 0.167, -14.318], [-8.085, 9.396, -14.38], [-6.171, 3.514, -14.394], [-7.787, 6.357, -14.337], [-2.056, 6.43, -14.25], [-4.945, 8.952, -14.222], [-11.103, 8.451, -13.625], [-3.447, 4.074, -13.709], [0.876, 5.248, -12.67], [-9.492, 10.496, -12.322], [-7.961, 4.568, -12.333], [-1.773, 1.572, -12.182], [-5.055, 5.781, -12.267], [-6.642, 8.179, -11.972], [-9.199, 7.48, -11.923], [-6.515, 11.219, -12.006], [-3.05, 7.859, -11.97], [-4.61, 2.313, -11.885], [-10.864, 9.231, -10.374], [-0.027, 4.774, -9.933], [-2.054, 3.034, -9.86], [-4.339, 4.499, -9.773], [-8.646, 10.872, -9.724], [-8.776, 4.756, -9.693], [-2.327, 9.222, -9.711], [-6.548, 9.306, -9.533], [-10.929, 7.893, -7.806], [0.044, 6.116, -7.643], [-2.165, 1.542, -7.64], [-2.175, 7.625, -7.601], [-4.338, 6.105, -7.586], [-6.521, 7.603, -7.557], [0.06, 0.112, -7.553], [-8.828, 6.298, -7.523], [-8.716, 4.62, -5.448], [-6.537, 9.228, -5.448], [-4.358, 4.62, -5.448], [-6.537, 3.076, -5.448], [-8.716, 10.772, -5.448], [2.179, 3.076, -5.448], [0.0, 4.62, -5.448], [-2.179, 3.076, -5.448], [-8.716, 6.152, -3.269], [-6.537, 7.684, -3.269], [-4.358, 6.152, -3.269], [-2.179, 7.684, -3.269], [4.358, 6.152, -3.269], [-10.896, 7.684, -3.269], [0.0, 6.152, -3.269], [-2.179, 1.532, -3.269], [-8.716, 4.62, -1.09], [-6.537, 9.228, -1.09], [-4.358, 4.62, -1.09], [-6.537, 3.076, -1.09], [-8.716, 10.772, -1.09], [2.179, 3.076, -1.09], [0.0, 4.62, -1.09], [-2.179, 3.076, -1.09], [-8.716, 6.152, 1.09], [-6.537, 7.684, 1.09], [-4.358, 6.152, 1.09], [-2.179, 7.684, 1.09], [4.358, 6.152, 1.09], [-10.896, 7.684, 1.09], [0.0, 6.152, 1.09], [-2.179, 1.532, 1.09], [-8.716, 4.62, 3.269], [-6.537, 9.228, 3.269], [-4.358, 4.62, 3.269], [-6.537, 3.076, 3.269], [-8.716, 10.772, 3.269], [2.179, 3.076, 3.269], [0.0, 4.62, 3.269], [-2.179, 3.076, 3.269], [-8.716, 6.152, 5.448], [-6.537, 7.684, 5.448], [-4.358, 6.152, 5.448], [-2.179, 7.684, 5.448], [4.358, 6.152, 5.448], [-10.896, 7.684, 5.448], [0.0, 6.152, 5.448], [-2.179, 1.532, 5.448], [-8.71, 4.556, 7.546], [-6.642, 9.276, 7.579], [-10.827, 9.26, 7.589], [-6.427, 3.105, 7.581], [-0.012, 4.541, 7.647], [-8.742, 10.892, 7.638], [-2.203, 2.964, 7.763], [-4.307, 4.71, 7.76], [-8.661, 6.288, 9.502], [-2.186, 7.665, 9.704], [-10.889, 7.783, 9.824], [-0.106, 5.902, 9.933], [-6.677, 7.982, 9.899], [-2.031, 1.274, 10.045], [-8.323, 11.8, 10.193], [-4.629, 6.182, 10.217], [-5.99, 3.883, 10.858], [-2.604, 4.001, 11.003], [-10.106, 9.947, 11.301], [-8.81, 4.222, 11.37], [0.066, 7.835, 12.033], [-7.304, 10.002, 12.108], [-8.807, 7.176, 12.294], [0.522, 4.665, 12.467], [-4.444, 4.911, 12.985], [-11.621, 6.688, 13.06], [2.898, 6.316, 13.187], [-6.064, 7.352, 13.314], [-2.34, 6.944, 13.255], [-6.931, 3.529, 13.324], [-9.454, 9.541, 13.978], [-9.618, 4.678, 14.003], [-2.389, 3.106, 13.979], [-0.616, 5.579, 15.193], [0.192, 2.309, 14.975], [-5.253, 2.631, 15.376], [-4.023, 7.922, 15.478], [-6.956, 5.389, 15.38], [-7.227, 8.61, 15.649], [-7.997, 11.567, 15.638], [-9.954, 7.151, 15.671], [-3.542, 4.929, 15.805], [1.832, 7.181, 15.93], [2.165, 4.253, 16.189], [-5.081, 10.517, 16.438], [-1.474, 3.485, 17.392], [-2.21, 6.543, 17.846], [-2.84, 9.533, 17.929], [3.569, 6.464, 18.243], [-8.843, 9.393, 18.185], [-8.064, 6.386, 18.083], [1.361, 2.233, 18.206], [-5.772, 8.546, 18.404], [-5.089, 5.546, 18.131], [0.626, 5.562, 18.352], [-4.223, 2.47, 18.314], [-10.982, 5.422, 18.524], [-3.834, 7.578, 20.57], [-8.978, 4.481, 20.632], [-9.696, 7.543, 20.585], [2.684, 4.497, 20.542], [-2.357, 1.478, 20.567], [-3.031, 4.605, 20.344], [-6.689, 6.725, 20.871], [-7.452, 9.746, 21.011], [-12.499, 6.628, 21.084], [-0.197, 3.561, 20.692], [-0.88, 6.778, 20.846], [-5.928, 3.697, 20.754], [-5.479, 8.727, 23.287], [-10.424, 5.76, 23.583], [-11.27, 8.817, 22.988], [1.139, 5.716, 22.97], [-3.993, 2.697, 23.04], [-4.771, 5.681, 23.067], [-8.317, 7.949, 23.299], [-9.016, 11.015, 23.522], [-1.086, 1.801, 23.466], [-1.77, 4.862, 23.233], [-2.513, 7.993, 23.36], [-7.585, 4.77, 23.295]]}}, {"contact_face": "(0001)", "contact_strains_percent": [6.8, 0.2], "area_angstrom2": 107.2, "formula": "Al25Ga28Sb53Zr63", "electron_barrier_eV": 0.47, "hole_barrier_eV": 0.38, "interface_energy_J_per_m2": -0.62, "rough_electron_barriers_at_the_semiconductors_upper_and_lower_faces_from_the_field_in_its_middle_eV": [0.57, 0.36], "depth_of_the_deepest_atom_whose_bonding_differs_from_the_bulks_angstrom": 4.4, "k_mesh": [4, 2, 1], "largest_force_eV_per_angstrom": 0.086, "relaxation_settled": true, "thickest_mixed_layer_angstrom": 2.9, "contact_atoms": 63, "contact_atoms_over_3.6_angstrom_from_the_semiconductors": 23, "structure_from_the_learned_potential": {"lattice_angstrom": [[8.716, 0.0, 0.0], [0.0, 12.304, 0.0], [2.725, 4.476, 41.645]], "species": ["Zr", "Zr", "Zr", "Zr", "Zr", "Zr", "Zr", "Zr", "Zr", "Zr", "Zr", "Ga", "Ga", "Sb", "Ga", "Sb", "Sb", "Zr", "Zr", "Zr", "Zr", "Zr", "Zr", "Zr", "Zr", "Al", "Ga", "Sb", "Sb", "Al", "Al", "Al", "Al", "Sb", "Sb", "Ga", "Ga", "Sb", "Sb", "Sb", "Sb", "Ga", "Ga", "Sb", "Al", "Sb", "Al", "Sb", "Al", "Sb", "Al", "Ga", "Sb", "Ga", "Sb", "Ga", "Sb", "Ga", "Sb", "Sb", "Al", "Sb", "Al", "Sb", "Al", "Sb", "Al", "Ga", "Sb", "Ga", "Sb", "Ga", "Sb", "Ga", "Sb", "Sb", "Al", "Sb", "Al", "Sb", "Al", "Sb", "Al", "Ga", "Sb", "Ga", "Sb", "Ga", "Sb", "Ga", "Sb", "Al", "Sb", "Sb", "Al", "Sb", "Sb", "Al", "Al", "Sb", "Ga", "Sb", "Ga", "Ga", "Sb", "Ga", "Sb", "Al", "Sb", "Sb", "Al", "Al", "Sb", "Sb", "Al", "Ga", "Sb", "Sb", "Sb", "Ga", "Zr", "Zr", "Sb", "Sb", "Zr", "Zr", "Zr", "Zr", "Zr", "Zr", "Zr", "Sb", "Zr", "Zr", "Ga", "Ga", "Zr", "Zr", "Zr", "Zr", "Zr", "Zr", "Zr", "Zr", "Zr", "Zr", "Zr", "Zr", "Zr", "Zr", "Zr", "Zr", "Zr", "Zr", "Zr", "Zr", "Zr", "Zr", "Zr", "Zr", "Zr", "Zr", "Zr", "Zr", "Zr", "Zr", "Zr", "Zr", "Zr"], "cartesian_positions_angstrom": [[2.416, 5.892, -15.579], [7.85, 4.716, -15.619], [1.629, 11.688, -15.425], [4.08, 1.269, -15.339], [0.263, 7.806, -15.03], [6.004, 7.411, -15.237], [7.114, 1.542, -15.067], [5.026, 4.16, -14.985], [1.431, 2.609, -14.84], [3.142, 8.893, -14.791], [7.053, 10.581, -14.756], [4.314, 11.236, -13.92], [0.082, 0.248, -13.359], [4.165, 6.468, -13.314], [0.69, 5.127, -13.511], [5.419, 2.363, -12.622], [7.588, 8.604, -12.553], [2.727, 0.934, -12.38], [1.64, 7.264, -12.14], [1.415, 10.316, -12.239], [8.385, 2.848, -12.286], [2.953, 4.121, -12.155], [4.678, 9.118, -12.078], [6.787, 5.653, -12.171], [6.412, 11.895, -11.885], [0.28, 0.533, -10.848], [4.426, 6.902, -10.574], [0.493, 5.154, -10.289], [3.836, 11.404, -10.246], [1.824, 2.594, -10.114], [2.527, 8.92, -9.974], [6.919, 2.906, -9.969], [6.268, 9.112, -9.873], [4.645, 4.475, -9.689], [8.534, 10.603, -9.601], [0.127, 6.08, -7.716], [4.245, 12.325, -7.674], [6.491, 1.551, -7.663], [2.094, 1.607, -7.642], [2.268, 7.704, -7.621], [6.632, 7.666, -7.626], [8.673, 12.342, -7.551], [4.44, 6.158, -7.574], [8.716, 10.772, -5.448], [6.537, 9.228, -5.448], [8.716, 4.62, -5.448], [6.537, 3.076, -5.448], [4.358, 10.772, -5.448], [2.179, 9.228, -5.448], [4.358, 4.62, -5.448], [2.179, 3.076, -5.448], [8.716, 0.0, -3.269], [6.537, 7.684, -3.269], [8.716, 6.152, -3.269], [6.537, 1.532, -3.269], [4.358, 0.0, -3.269], [2.179, 7.684, -3.269], [4.358, 6.152, -3.269], [2.179, 1.532, -3.269], [8.716, 10.772, -1.09], [6.537, 9.228, -1.09], [8.716, 4.62, -1.09], [6.537, 3.076, -1.09], [4.358, 10.772, -1.09], [2.179, 9.228, -1.09], [4.358, 4.62, -1.09], [2.179, 3.076, -1.09], [8.716, 0.0, 1.09], [6.537, 7.684, 1.09], [8.716, 6.152, 1.09], [6.537, 1.532, 1.09], [4.358, 0.0, 1.09], [2.179, 7.684, 1.09], [4.358, 6.152, 1.09], [2.179, 1.532, 1.09], [8.716, 10.772, 3.269], [6.537, 9.228, 3.269], [8.716, 4.62, 3.269], [6.537, 3.076, 3.269], [4.358, 10.772, 3.269], [2.179, 9.228, 3.269], [4.358, 4.62, 3.269], [2.179, 3.076, 3.269], [8.716, 0.0, 5.448], [6.537, 7.684, 5.448], [8.716, 6.152, 5.448], [6.537, 1.532, 5.448], [4.358, 0.0, 5.448], [2.179, 7.684, 5.448], [4.358, 6.152, 5.448], [2.179, 1.532, 5.448], [2.181, 9.307, 7.562], [4.362, 4.547, 7.578], [8.71, 4.544, 7.593], [6.521, 9.278, 7.587], [8.701, 10.811, 7.629], [4.358, 10.837, 7.677], [2.176, 3.013, 7.672], [6.533, 2.995, 7.694], [2.174, 7.626, 9.604], [4.395, 6.19, 9.645], [6.568, 7.694, 9.695], [8.704, 6.096, 9.733], [8.697, 12.301, 9.851], [2.151, 1.551, 9.947], [4.342, 12.269, 9.978], [6.521, 1.54, 9.986], [2.206, 9.076, 11.774], [4.319, 4.718, 11.833], [0.003, 10.611, 11.92], [2.104, 3.24, 12.068], [6.579, 3.303, 12.067], [8.686, 4.917, 12.09], [4.379, 10.573, 12.103], [6.628, 8.872, 12.098], [7.16, 6.924, 13.73], [7.884, 0.378, 14.022], [1.965, 7.751, 14.055], [2.934, 1.562, 14.122], [4.525, 5.986, 14.141], [1.816, 11.013, 14.308], [5.127, 11.931, 14.581], [6.665, 3.402, 14.82], [6.493, 9.182, 15.415], [0.615, 2.233, 15.858], [3.734, 9.052, 16.067], [6.192, 6.168, 16.321], [4.119, 3.429, 16.351], [0.267, 8.105, 16.364], [2.974, 6.063, 16.475], [8.05, 11.356, 16.619], [0.224, 5.076, 16.637], [3.043, 0.434, 16.89], [6.342, 1.403, 16.897], [1.727, 10.361, 17.261], [5.241, 11.12, 17.302], [5.836, 8.563, 18.512], [0.791, 0.768, 18.858], [1.973, 3.814, 18.778], [7.514, 3.369, 18.824], [2.551, 7.734, 18.838], [4.833, 5.275, 19.07], [8.151, 6.524, 19.028], [4.433, 2.059, 19.151], [3.456, 10.59, 19.472], [0.008, 9.74, 19.294], [6.63, 12.033, 19.487], [3.048, 0.647, 21.391], [8.847, 11.754, 21.668], [5.534, 10.56, 21.835], [3.667, 3.724, 21.686], [0.564, 2.704, 21.439], [6.286, 1.917, 21.656], [4.416, 7.494, 21.306], [1.536, 5.902, 21.316], [7.095, 4.913, 21.484], [1.808, 9.018, 21.7], [7.412, 8.136, 21.472], [1.196, 1.151, 24.057], [6.756, 12.283, 24.028], [3.089, 10.903, 23.726], [1.695, 4.214, 24.1], [7.303, 3.105, 24.554], [4.267, 1.65, 24.114], [2.74, 7.148, 23.986], [8.417, 6.678, 23.922], [5.219, 5.383, 23.669], [-0.218, 9.83, 23.913], [5.716, 8.339, 24.072]]}, "structure_relaxed_in_r2scan": {"lattice_angstrom": [[8.716, 0.0, 0.0], [0.0, 12.304, 0.0], [2.652, 4.373, 41.663]], "species": ["Zr", "Zr", "Zr", "Zr", "Zr", "Zr", "Zr", "Zr", "Zr", "Zr", "Zr", "Ga", "Ga", "Sb", "Ga", "Sb", "Sb", "Zr", "Zr", "Zr", "Zr", "Zr", "Zr", "Zr", "Zr", "Al", "Ga", "Sb", "Sb", "Al", "Al", "Al", "Al", "Sb", "Sb", "Ga", "Ga", "Sb", "Sb", "Sb", "Sb", "Ga", "Ga", "Sb", "Al", "Sb", "Al", "Sb", "Al", "Sb", "Al", "Ga", "Sb", "Ga", "Sb", "Ga", "Sb", "Ga", "Sb", "Sb", "Al", "Sb", "Al", "Sb", "Al", "Sb", "Al", "Ga", "Sb", "Ga", "Sb", "Ga", "Sb", "Ga", "Sb", "Sb", "Al", "Sb", "Al", "Sb", "Al", "Sb", "Al", "Ga", "Sb", "Ga", "Sb", "Ga", "Sb", "Ga", "Sb", "Al", "Sb", "Sb", "Al", "Sb", "Sb", "Al", "Al", "Sb", "Ga", "Sb", "Ga", "Ga", "Sb", "Ga", "Sb", "Al", "Sb", "Sb", "Al", "Al", "Sb", "Sb", "Al", "Ga", "Sb", "Sb", "Sb", "Ga", "Zr", "Zr", "Sb", "Sb", "Zr", "Zr", "Zr", "Zr", "Zr", "Zr", "Zr", "Sb", "Zr", "Zr", "Ga", "Ga", "Zr", "Zr", "Zr", "Zr", "Zr", "Zr", "Zr", "Zr", "Zr", "Zr", "Zr", "Zr", "Zr", "Zr", "Zr", "Zr", "Zr", "Zr", "Zr", "Zr", "Zr", "Zr", "Zr", "Zr", "Zr", "Zr", "Zr", "Zr", "Zr", "Zr", "Zr", "Zr", "Zr"], "cartesian_positions_angstrom": [[2.407, 6.027, -15.601], [7.882, 4.93, -15.51], [1.651, 11.627, -15.425], [4.252, 1.134, -15.192], [0.325, 8.182, -15.177], [6.068, 7.47, -15.282], [7.162, 1.843, -15.012], [4.987, 4.186, -15.051], [1.56, 2.571, -15.02], [3.187, 8.9, -14.75], [6.822, 10.646, -14.679], [4.088, 11.2, -13.691], [0.032, 0.207, -13.411], [4.211, 6.473, -13.376], [0.866, 4.91, -13.512], [5.43, 2.441, -12.598], [7.542, 8.548, -12.599], [2.725, 1.023, -12.358], [1.568, 7.233, -12.32], [1.446, 10.288, -12.298], [8.48, 2.77, -12.255], [3.051, 4.172, -12.06], [4.736, 9.049, -12.075], [6.69, 5.318, -12.166], [6.343, 12.015, -11.905], [0.288, 0.505, -10.858], [4.13, 6.791, -10.672], [0.477, 5.148, -10.338], [3.839, 11.374, -10.306], [1.863, 2.61, -10.078], [2.405, 8.855, -10.034], [6.979, 2.812, -9.977], [6.28, 9.084, -9.856], [4.731, 4.475, -9.64], [8.532, 10.587, -9.602], [0.131, 6.049, -7.74], [4.212, 12.262, -7.718], [6.465, 1.516, -7.658], [2.082, 1.581, -7.629], [2.268, 7.691, -7.636], [6.65, 7.66, -7.609], [8.657, 12.325, -7.551], [4.47, 6.176, -7.555], [8.716, 10.772, -5.448], [6.537, 9.228, -5.448], [8.716, 4.62, -5.448], [6.537, 3.076, -5.448], [4.358, 10.772, -5.448], [2.179, 9.228, -5.448], [4.358, 4.62, -5.448], [2.179, 3.076, -5.448], [8.716, 0.0, -3.269], [6.537, 7.684, -3.269], [8.716, 6.152, -3.269], [6.537, 1.532, -3.269], [4.358, 0.0, -3.269], [2.179, 7.684, -3.269], [4.358, 6.152, -3.269], [2.179, 1.532, -3.269], [8.716, 10.772, -1.09], [6.537, 9.228, -1.09], [8.716, 4.62, -1.09], [6.537, 3.076, -1.09], [4.358, 10.772, -1.09], [2.179, 9.228, -1.09], [4.358, 4.62, -1.09], [2.179, 3.076, -1.09], [8.716, 0.0, 1.09], [6.537, 7.684, 1.09], [8.716, 6.152, 1.09], [6.537, 1.532, 1.09], [4.358, 0.0, 1.09], [2.179, 7.684, 1.09], [4.358, 6.152, 1.09], [2.179, 1.532, 1.09], [8.716, 10.772, 3.269], [6.537, 9.228, 3.269], [8.716, 4.62, 3.269], [6.537, 3.076, 3.269], [4.358, 10.772, 3.269], [2.179, 9.228, 3.269], [4.358, 4.62, 3.269], [2.179, 3.076, 3.269], [8.716, 0.0, 5.448], [6.537, 7.684, 5.448], [8.716, 6.152, 5.448], [6.537, 1.532, 5.448], [4.358, 0.0, 5.448], [2.179, 7.684, 5.448], [4.358, 6.152, 5.448], [2.179, 1.532, 5.448], [2.187, 9.296, 7.577], [4.368, 4.57, 7.587], [8.721, 4.573, 7.609], [6.527, 9.273, 7.597], [8.709, 10.808, 7.618], [4.361, 10.835, 7.677], [2.186, 3.028, 7.668], [6.544, 3.016, 7.687], [2.165, 7.652, 9.65], [4.389, 6.22, 9.648], [6.568, 7.704, 9.722], [8.703, 6.106, 9.766], [8.723, 12.304, 9.824], [2.175, 1.539, 9.926], [4.355, 12.252, 9.988], [6.532, 1.518, 9.955], [2.278, 9.119, 11.828], [4.307, 4.713, 11.805], [0.011, 10.57, 11.848], [2.087, 3.234, 12.035], [6.561, 3.291, 11.994], [8.671, 4.908, 12.117], [4.446, 10.64, 12.192], [6.629, 8.832, 12.156], [7.268, 6.9, 13.784], [7.937, 0.245, 13.991], [1.99, 7.801, 14.106], [2.786, 1.64, 14.154], [4.628, 5.857, 14.142], [1.771, 11.026, 14.38], [5.114, 12.26, 14.618], [6.491, 3.162, 14.728], [6.483, 9.161, 15.514], [0.479, 2.192, 15.975], [3.74, 9.163, 16.11], [6.334, 5.972, 16.339], [4.014, 3.406, 16.403], [0.257, 8.066, 16.396], [3.116, 6.158, 16.45], [8.031, 11.422, 16.684], [0.4, 5.06, 16.693], [3.006, 0.431, 16.912], [6.345, 1.445, 17.064], [1.669, 10.34, 17.299], [5.267, 11.154, 17.308], [5.764, 8.477, 18.53], [0.758, 0.805, 18.951], [2.044, 3.937, 18.952], [7.588, 3.426, 18.93], [2.527, 7.726, 18.836], [4.893, 5.238, 19.033], [8.126, 6.569, 19.07], [4.398, 2.096, 19.2], [3.469, 10.544, 19.446], [-0.066, 9.758, 19.347], [6.589, 12.052, 19.55], [3.056, 0.588, 21.375], [8.814, 11.741, 21.678], [5.485, 10.455, 21.773], [3.65, 3.774, 21.753], [0.625, 2.796, 21.543], [6.325, 1.956, 21.623], [4.38, 7.4, 21.306], [1.439, 5.893, 21.427], [7.028, 4.957, 21.558], [1.815, 9.044, 21.648], [7.39, 8.11, 21.529], [1.135, 1.168, 24.086], [6.708, 12.244, 23.966], [3.008, 10.913, 23.754], [1.652, 4.246, 24.264], [7.237, 3.089, 24.456], [4.238, 1.629, 24.008], [2.61, 7.238, 24.008], [8.316, 6.614, 24.01], [5.105, 5.416, 23.855], [-0.25, 9.785, 23.94], [5.623, 8.379, 24.071]]}}, {"contact_face": "(0001)", "contact_strains_percent": [3.4, -5.2], "area_angstrom2": 107.2, "formula": "Al28Ga28Sb56Zr87", "electron_barrier_eV": 0.56, "hole_barrier_eV": 0.29, "interface_energy_J_per_m2": -0.32, "k_mesh": [4, 2, 1], "largest_force_eV_per_angstrom": 0.08, "relaxation_settled": true, "thickest_mixed_layer_angstrom": 4.6, "contact_atoms": 87, "contact_atoms_over_3.6_angstrom_from_the_semiconductors": 46, "structure_from_the_learned_potential": {"lattice_angstrom": [[0.0, 6.152, 0.0], [-17.433, 0.0, 0.0], [3.569, 0.685, 48.219]], "species": ["Zr", "Zr", "Zr", "Zr", "Zr", "Zr", "Zr", "Zr", "Zr", "Zr", "Zr", "Zr", "Sb", "Sb", "Zr", "Zr", "Zr", "Zr", "Zr", "Zr", "Zr", "Zr", "Zr", "Al", "Al", "Zr", "Al", "Ga", "Zr", "Ga", "Zr", "Sb", "Sb", "Zr", "Al", "Sb", "Ga", "Ga", "Sb", "Sb", "Sb", "Ga", "Sb", "Sb", "Al", "Al", "Al", "Sb", "Al", "Sb", "Ga", "Ga", "Sb", "Sb", "Sb", "Ga", "Sb", "Ga", "Sb", "Al", "Sb", "Al", "Sb", "Al", "Sb", "Al", "Ga", "Sb", "Ga", "Sb", "Ga", "Sb", "Ga", "Sb", "Sb", "Al", "Sb", "Al", "Sb", "Al", "Sb", "Al", "Ga", "Sb", "Ga", "Sb", "Ga", "Sb", "Ga", "Sb", "Sb", "Al", "Sb", "Al", "Sb", "Al", "Sb", "Al", "Ga", "Sb", "Ga", "Sb", "Ga", "Sb", "Ga", "Sb", "Sb", "Sb", "Al", "Al", "Sb", "Sb", "Al", "Al", "Sb", "Ga", "Ga", "Sb", "Ga", "Ga", "Sb", "Sb", "Al", "Sb", "Al", "Sb", "Zr", "Zr", "Sb", "Zr", "Sb", "Zr", "Sb", "Sb", "Ga", "Al", "Sb", "Ga", "Al", "Zr", "Zr", "Zr", "Zr", "Zr", "Zr", "Zr", "Zr", "Zr", "Zr", "Sb", "Ga", "Zr", "Zr", "Zr", "Zr", "Zr", "Zr", "Zr", "Zr", "Zr", "Zr", "Zr", "Zr", "Zr", "Zr", "Zr", "Zr", "Zr", "Zr", "Zr", "Zr", "Zr", "Zr", "Zr", "Zr", "Zr", "Zr", "Zr", "Zr", "Zr", "Zr", "Zr", "Zr", "Zr", "Zr", "Zr", "Zr", "Zr", "Zr", "Zr", "Zr", "Zr", "Zr", "Zr", "Zr", "Zr", "Zr", "Zr", "Zr"], "cartesian_positions_angstrom": [[-10.44, 5.402, -19.543], [-3.67, 1.394, -19.367], [-15.844, 2.976, -19.047], [-1.624, 4.474, -19.376], [-4.52, 4.481, -18.927], [-15.852, 5.966, -19.033], [-10.135, 2.279, -19.266], [-7.103, 2.94, -19.255], [-7.209, 6.064, -19.263], [-13.158, 4.432, -18.759], [-13.028, 1.338, -19.476], [-5.565, 1.372, -17.007], [-8.937, 4.404, -17.28], [-17.585, 4.462, -16.928], [-0.012, 1.41, -16.865], [-14.399, 1.361, -16.721], [-2.845, 5.982, -16.688], [-11.602, 2.967, -16.604], [-2.833, 2.896, -16.669], [-11.535, 6.119, -16.585], [-8.563, 1.394, -16.714], [-6.022, 4.397, -16.231], [-14.658, 4.411, -16.05], [-1.382, 1.181, -14.505], [-10.104, 1.534, -14.431], [-4.391, 1.425, -14.086], [-16.168, -0.011, -14.44], [-7.124, 6.255, -14.63], [-0.92, 4.151, -14.133], [-15.981, 2.609, -14.437], [-9.411, 4.531, -14.447], [-3.832, 4.492, -14.209], [-12.387, 4.558, -14.068], [-13.114, 1.486, -14.057], [-7.221, 2.697, -14.278], [-2.129, 1.951, -12.07], [-0.223, 6.105, -12.076], [-10.889, 1.834, -12.005], [-15.319, 1.47, -11.968], [-6.38, 1.466, -11.932], [-8.872, 6.08, -11.991], [-12.837, 0.051, -11.748], [-4.383, 4.846, -10.083], [-0.047, 4.663, -9.821], [-10.864, 3.034, -9.85], [-15.31, 3.128, -9.834], [-2.303, 3.24, -9.706], [-13.052, 4.572, -9.723], [-6.378, 3.138, -9.761], [-8.665, 4.515, -9.606], [-4.357, 6.034, -7.712], [-0.014, 6.186, -7.628], [-15.264, 1.574, -7.656], [-2.218, 1.53, -7.644], [-10.885, 1.542, -7.643], [-13.084, 0.033, -7.598], [-6.484, 1.536, -7.621], [-8.681, 0.058, -7.569], [-13.075, 4.62, -5.448], [-15.254, 3.076, -5.448], [-8.716, 4.62, -5.448], [-10.896, 3.076, -5.448], [-4.358, 4.62, -5.448], [-6.537, 3.076, -5.448], [0.0, 4.62, -5.448], [-2.179, 3.076, -5.448], [-13.075, 0.0, -3.269], [-15.254, 1.532, -3.269], [-8.716, 0.0, -3.269], [-10.896, 1.532, -3.269], [-4.358, 0.0, -3.269], [-6.537, 1.532, -3.269], [0.0, 0.0, -3.269], [-2.179, 1.532, -3.269], [-13.075, 4.62, -1.09], [-15.254, 3.076, -1.09], [-8.716, 4.62, -1.09], [-10.896, 3.076, -1.09], [-4.358, 4.62, -1.09], [-6.537, 3.076, -1.09], [0.0, 4.62, -1.09], [-2.179, 3.076, -1.09], [-13.075, 0.0, 1.09], [-15.254, 1.532, 1.09], [-8.716, 0.0, 1.09], [-10.896, 1.532, 1.09], [-4.358, 0.0, 1.09], [-6.537, 1.532, 1.09], [0.0, 0.0, 1.09], [-2.179, 1.532, 1.09], [-13.075, 4.62, 3.269], [-15.254, 3.076, 3.269], [-8.716, 4.62, 3.269], [-10.896, 3.076, 3.269], [-4.358, 4.62, 3.269], [-6.537, 3.076, 3.269], [0.0, 4.62, 3.269], [-2.179, 3.076, 3.269], [-13.075, 0.0, 5.448], [-15.254, 1.532, 5.448], [-8.716, 0.0, 5.448], [-10.896, 1.532, 5.448], [-4.358, 0.0, 5.448], [-6.537, 1.532, 5.448], [0.0, 0.0, 5.448], [-2.179, 1.532, 5.448], [-8.774, 4.481, 7.508], [-4.218, 4.565, 7.549], [-6.472, 3.136, 7.549], [-11.034, 3.07, 7.605], [-13.16, 4.696, 7.694], [-17.413, 4.659, 7.704], [-15.27, 3.066, 7.682], [-2.084, 2.971, 7.757], [-6.515, 1.202, 9.36], [-8.876, 0.022, 9.494], [-4.151, 6.098, 9.72], [-11.074, 1.522, 9.809], [-17.36, 6.043, 10.038], [-13.345, 0.052, 10.046], [-2.264, 1.782, 10.237], [-15.2, 2.054, 10.178], [-13.117, 3.82, 10.971], [-4.237, 4.029, 11.399], [-6.56, 2.605, 11.472], [-8.452, 4.603, 11.598], [-10.638, 2.941, 12.258], [-0.137, 1.312, 12.348], [-0.763, 4.601, 13.163], [-12.097, 5.896, 13.365], [-15.001, 6.251, 13.452], [-6.34, 4.322, 13.612], [-13.173, 2.816, 13.592], [-6.042, 1.189, 13.844], [-3.459, 4.097, 13.923], [-2.657, 1.085, 14.041], [-9.461, 1.158, 14.058], [-9.381, 4.578, 14.233], [-16.24, 2.958, 14.431], [-16.904, 0.093, 15.609], [-1.604, 3.556, 15.862], [-13.915, 4.719, 15.783], [-11.168, 2.949, 15.752], [-4.643, 5.406, 16.08], [-7.819, 2.887, 15.978], [-4.633, 2.395, 16.045], [-14.09, 1.592, 16.189], [-7.682, 5.933, 16.103], [-10.994, 5.984, 16.305], [-2.117, 0.699, 16.741], [-16.338, 3.656, 16.844], [-15.214, 5.871, 18.407], [-6.323, 4.137, 18.599], [-6.432, 1.13, 18.495], [-0.201, 1.85, 18.604], [-0.695, 4.906, 18.734], [-12.174, 4.024, 18.466], [-9.395, 2.261, 18.524], [-12.303, 0.89, 18.812], [-3.265, 3.062, 18.704], [-9.228, 5.347, 18.752], [-14.785, 2.746, 19.092], [-3.694, 6.125, 19.075], [-11.061, 2.515, 21.071], [-10.868, 5.558, 21.388], [-13.706, 5.034, 21.058], [-16.666, 3.527, 21.363], [-13.959, 1.914, 21.847], [-16.643, 6.535, 21.242], [-2.318, 4.64, 21.347], [-5.062, 2.289, 21.269], [-2.003, 1.604, 21.173], [-5.391, 5.335, 21.477], [-8.131, 3.778, 21.242], [-8.114, 0.805, 21.158], [-9.523, 2.201, 23.761], [-9.357, 5.254, 23.873], [-12.337, 3.776, 23.87], [-14.947, 2.122, 24.574], [-12.334, 0.553, 24.055], [-15.21, 5.178, 23.7], [-0.76, 5.071, 23.851], [-3.553, 3.507, 23.956], [-0.565, 1.992, 23.739], [-3.524, 6.627, 23.839], [-6.594, 3.681, 23.882], [-6.544, 0.704, 23.755], [-11.487, 2.185, 26.427], [-10.776, 5.25, 26.674], [-13.812, 5.164, 26.437], [-16.779, 3.662, 26.356], [-14.495, 2.065, 27.708], [-16.786, 6.636, 26.341], [-2.19, 5.153, 26.49], [-5.14, 2.03, 26.367], [-2.136, 2.063, 26.425], [-5.233, 5.133, 26.347], [-8.11, 3.759, 26.484], [-8.182, 0.708, 26.17]]}, "structure_relaxed_in_r2scan": {"lattice_angstrom": [[0.0, 6.152, 0.0], [-17.433, 0.0, 0.0], [3.476, 0.607, 48.18]], "species": ["Zr", "Zr", "Zr", "Zr", "Zr", "Zr", "Zr", "Zr", "Zr", "Zr", "Zr", "Zr", "Sb", "Sb", "Zr", "Zr", "Zr", "Zr", "Zr", "Zr", "Zr", "Zr", "Zr", "Al", "Al", "Zr", "Al", "Ga", "Zr", "Ga", "Zr", "Sb", "Sb", "Zr", "Al", "Sb", "Ga", "Ga", "Sb", "Sb", "Sb", "Ga", "Sb", "Sb", "Al", "Al", "Al", "Sb", "Al", "Sb", "Ga", "Ga", "Sb", "Sb", "Sb", "Ga", "Sb", "Ga", "Sb", "Al", "Sb", "Al", "Sb", "Al", "Sb", "Al", "Ga", "Sb", "Ga", "Sb", "Ga", "Sb", "Ga", "Sb", "Sb", "Al", "Sb", "Al", "Sb", "Al", "Sb", "Al", "Ga", "Sb", "Ga", "Sb", "Ga", "Sb", "Ga", "Sb", "Sb", "Al", "Sb", "Al", "Sb", "Al", "Sb", "Al", "Ga", "Sb", "Ga", "Sb", "Ga", "Sb", "Ga", "Sb", "Sb", "Sb", "Al", "Al", "Sb", "Sb", "Al", "Al", "Sb", "Ga", "Ga", "Sb", "Ga", "Ga", "Sb", "Sb", "Al", "Sb", "Al", "Sb", "Zr", "Zr", "Sb", "Zr", "Sb", "Zr", "Sb", "Sb", "Ga", "Al", "Sb", "Ga", "Al", "Zr", "Zr", "Zr", "Zr", "Zr", "Zr", "Zr", "Zr", "Zr", "Zr", "Sb", "Ga", "Zr", "Zr", "Zr", "Zr", "Zr", "Zr", "Zr", "Zr", "Zr", "Zr", "Zr", "Zr", "Zr", "Zr", "Zr", "Zr", "Zr", "Zr", "Zr", "Zr", "Zr", "Zr", "Zr", "Zr", "Zr", "Zr", "Zr", "Zr", "Zr", "Zr", "Zr", "Zr", "Zr", "Zr", "Zr", "Zr", "Zr", "Zr", "Zr", "Zr", "Zr", "Zr", "Zr", "Zr", "Zr", "Zr", "Zr", "Zr"], "cartesian_positions_angstrom": [[-10.46, 5.01, -19.494], [-3.329, 1.388, -19.326], [-15.83, 3.039, -18.972], [-1.499, 4.496, -19.321], [-4.427, 4.468, -18.987], [-15.807, 6.051, -18.904], [-10.128, 1.912, -19.204], [-7.059, 2.902, -19.278], [-7.184, 6.004, -19.257], [-13.214, 4.538, -18.581], [-13.034, 1.476, -19.45], [-5.43, 1.366, -17.213], [-8.832, 4.251, -17.21], [-17.548, 4.514, -16.836], [-0.082, 1.457, -16.944], [-14.312, 1.468, -16.78], [-2.877, 5.972, -16.623], [-11.57, 3.027, -16.564], [-2.845, 2.931, -16.64], [-11.475, 6.162, -16.539], [-8.382, 1.255, -16.586], [-5.977, 4.41, -16.232], [-14.641, 4.488, -15.902], [-1.373, 1.178, -14.492], [-10.089, 1.565, -14.426], [-4.494, 1.331, -14.217], [-16.198, 0.02, -14.337], [-7.079, 6.119, -14.382], [-0.906, 4.154, -14.045], [-15.987, 2.617, -14.398], [-9.408, 4.526, -14.4], [-3.837, 4.446, -14.157], [-12.343, 4.603, -14.024], [-13.132, 1.519, -14.14], [-7.242, 2.701, -14.218], [-2.205, 1.954, -12.119], [-0.25, 6.159, -12.019], [-10.903, 1.875, -12.044], [-15.318, 1.427, -11.95], [-6.355, 1.475, -11.928], [-8.888, 6.091, -11.927], [-12.808, 0.08, -11.755], [-4.388, 4.855, -10.078], [-0.092, 4.647, -9.804], [-10.909, 3.032, -9.861], [-15.322, 3.158, -9.841], [-2.344, 3.21, -9.713], [-13.073, 4.612, -9.729], [-6.38, 3.137, -9.746], [-8.687, 4.491, -9.594], [-4.373, 6.037, -7.704], [-0.031, 6.192, -7.621], [-15.279, 1.57, -7.665], [-2.24, 1.522, -7.639], [-10.909, 1.533, -7.638], [-13.102, 0.036, -7.587], [-6.496, 1.521, -7.617], [-8.703, 0.051, -7.573], [-13.075, 4.62, -5.448], [-15.254, 3.076, -5.448], [-8.716, 4.62, -5.448], [-10.896, 3.076, -5.448], [-4.358, 4.62, -5.448], [-6.537, 3.076, -5.448], [0.0, 4.62, -5.448], [-2.179, 3.076, -5.448], [-13.075, 0.0, -3.269], [-15.254, 1.532, -3.269], [-8.716, 0.0, -3.269], [-10.896, 1.532, -3.269], [-4.358, 0.0, -3.269], [-6.537, 1.532, -3.269], [0.0, 0.0, -3.269], [-2.179, 1.532, -3.269], [-13.075, 4.62, -1.09], [-15.254, 3.076, -1.09], [-8.716, 4.62, -1.09], [-10.896, 3.076, -1.09], [-4.358, 4.62, -1.09], [-6.537, 3.076, -1.09], [0.0, 4.62, -1.09], [-2.179, 3.076, -1.09], [-13.075, 0.0, 1.09], [-15.254, 1.532, 1.09], [-8.716, 0.0, 1.09], [-10.896, 1.532, 1.09], [-4.358, 0.0, 1.09], [-6.537, 1.532, 1.09], [0.0, 0.0, 1.09], [-2.179, 1.532, 1.09], [-13.075, 4.62, 3.269], [-15.254, 3.076, 3.269], [-8.716, 4.62, 3.269], [-10.896, 3.076, 3.269], [-4.358, 4.62, 3.269], [-6.537, 3.076, 3.269], [0.0, 4.62, 3.269], [-2.179, 3.076, 3.269], [-13.075, 0.0, 5.448], [-15.254, 1.532, 5.448], [-8.716, 0.0, 5.448], [-10.896, 1.532, 5.448], [-4.358, 0.0, 5.448], [-6.537, 1.532, 5.448], [0.0, 0.0, 5.448], [-2.179, 1.532, 5.448], [-8.781, 4.478, 7.504], [-4.251, 4.589, 7.567], [-6.488, 3.121, 7.564], [-11.036, 3.049, 7.627], [-13.154, 4.701, 7.687], [-17.43, 4.671, 7.699], [-15.276, 3.073, 7.677], [-2.109, 2.991, 7.736], [-6.548, 1.219, 9.413], [-8.901, -0.02, 9.526], [-4.187, 6.136, 9.731], [-11.074, 1.487, 9.819], [-17.36, 5.998, 10.056], [-13.396, 0.099, 10.054], [-2.25, 1.806, 10.228], [-15.268, 2.098, 10.196], [-13.245, 3.856, 10.944], [-4.19, 4.076, 11.429], [-6.503, 2.627, 11.525], [-8.447, 4.544, 11.626], [-10.808, 3.069, 12.185], [-0.146, 1.334, 12.315], [-0.808, 4.822, 13.197], [-12.111, 6.012, 13.413], [-14.978, 6.319, 13.585], [-6.239, 4.43, 13.635], [-13.273, 2.996, 13.646], [-6.008, 1.288, 13.862], [-3.431, 4.216, 13.962], [-2.769, 0.968, 13.949], [-9.493, 1.316, 14.007], [-9.382, 4.675, 14.189], [-16.023, 2.904, 14.345], [-16.88, 0.099, 15.702], [-1.336, 3.216, 15.514], [-13.814, 4.819, 15.968], [-11.197, 3.07, 15.718], [-4.604, 5.381, 16.185], [-7.732, 3.016, 16.006], [-4.545, 2.383, 16.075], [-14.014, 1.659, 16.332], [-7.639, 6.059, 16.051], [-10.869, 6.084, 16.315], [-2.135, 0.674, 16.693], [-16.295, 3.576, 16.817], [-15.297, 5.729, 18.515], [-6.278, 4.213, 18.55], [-6.479, 1.208, 18.383], [-0.234, 1.792, 18.58], [-0.813, 4.887, 18.53], [-12.159, 3.871, 18.548], [-9.454, 2.109, 18.434], [-12.324, 0.722, 18.833], [-3.272, 3.25, 18.712], [-9.18, 5.221, 18.7], [-14.795, 2.586, 19.18], [-3.745, 6.412, 19.106], [-11.006, 2.274, 21.07], [-10.824, 5.348, 21.427], [-13.689, 5.085, 21.116], [-16.675, 3.587, 21.272], [-13.963, 1.955, 21.905], [-16.695, 6.571, 21.223], [-2.342, 4.924, 21.295], [-5.086, 2.242, 21.296], [-2.043, 1.872, 21.214], [-5.378, 5.252, 21.558], [-8.182, 3.652, 21.197], [-8.158, 0.685, 21.157], [-9.46, 2.164, 23.734], [-9.297, 5.247, 23.887], [-12.335, 3.768, 23.945], [-14.941, 2.139, 24.554], [-12.354, 0.523, 24.014], [-15.197, 5.194, 23.673], [-0.713, 5.068, 23.777], [-3.457, 3.526, 23.922], [-0.476, 1.989, 23.731], [-3.481, 6.661, 23.894], [-6.57, 3.617, 23.83], [-6.599, 0.689, 23.776], [-11.381, 2.221, 26.389], [-10.806, 5.319, 26.777], [-13.827, 5.114, 26.389], [-16.768, 3.636, 26.328], [-14.309, 2.002, 27.477], [-16.751, 6.562, 26.331], [-2.316, 5.097, 26.45], [-5.057, 2.064, 26.424], [-2.062, 1.99, 26.568], [-5.329, 5.169, 26.221], [-8.148, 3.752, 26.438], [-8.147, 0.802, 26.353]]}}], "notes_on_the_results": {"notes": ["in all of its cells the two crystals have mixed, so the interface isn't abrupt: the barrier there is that of the mixed layer found, and not of the contact's own crystal and face, and the interface energy includes the heat of that reaction, as far as this thin cell and short search let it go"]}, "run_times": ["structure search with the learned potential PET-MAD, 3 runs (169 to 199 atoms): 651 to 947 s each on 16 vCPUs (AMD EPYC, Intel Xeon).", "r²SCAN relaxation in our DFT code, 3 runs (169 to 199 atoms): 482 to 623 s each on 60 vCPUs (AMD EPYC, Intel Xeon).", "r²SCAN single point in our DFT code (179 atoms): 751 s on 60 vCPUs (Intel Xeon).", "r²SCAN single point in our DFT code, 2 runs (169 to 199 atoms): 179 to 221 s each on 60 vCPUs (Intel Xeon)."]}